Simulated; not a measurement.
{"formula": "BaSrPdSi", "space_group": "R3m", "property": "one free layer's structure and bands, and the energy to peel it off the crystal", "method": {"name": "r²SCAN+rVV10", "program": "dft", "known_error": "In our tests its exfoliation energies lay within the wide scatter of measurements for three crystals and 35% under the one measurement for a fourth, and of gapless layers only graphene has been compared, whose work function it put 0.3 eV too low."}, "notes": ["Energies are for each Å² that the layer has in the crystal.", "The layer's values leave out spin–orbit coupling.", "The layer was relaxed with about 14 Å of vacuum between its images, keeping its symmetry, and wasn't tested for distortions or unstable vibrations. Its cell is converged to about 0.3% by its stress, with any steps made between relaxations in fixed cells.", "The space group and the ground state are the bulk crystal's, as are the sizes of the errors in the later notes, though their warnings about the method hold for the layer too."], "caution": "Some of these results are doubtful; see the notes after them.", "structure": {"free_layer": {"layer_group_in_its_standard_setting": "p3m1", "cell": {"a": 4.446, "b": 4.446, "gamma": 120.0}, "columns": ["element", "x", "y", "height_Å"], "atoms": [["Ba", 0.0, 0.0, -1.95], ["Sr", 0.0, 0.0, 1.95], ["Pd", 0.3333, 0.6667, 0.106], ["Si", 0.6667, 0.3333, 0.098]], "relaxed_in": "r²SCAN+rVV10"}, "bulk_crystal": {"cell": {"a": 4.346, "c": 25.547}, "sites": [["Ba", "3a", 0, 0, 0], ["Sr", "3a", 0, 0, 0.1636], ["Pd", "3a", 0, 0, 0.4189], ["Si", "3a", 0, 0, 0.752]], "relaxed_in": "r²SCAN+rVV10", "starting_structure": "a calculated one from the Alexandria database"}}, "values": {"exfoliation_energy_meV_per_Å2": 36.5, "exfoliation_energy_meV_per_atom": 149, "layer_band_gap_eV": 0.0, "layer_work_function_eV": 2.71, "layer_magnetic_order": "none", "layer_thickness_between_outermost_nuclei_Å": 3.9, "layer_strain_when_freed_percent": 2.3, "layer_spacing_in_the_crystal_Å": 8.52, "shortest_contact_between_layers_Å": 5.01}, "ground_state": {"method": "r²SCAN+rVV10", "program": "dft", "energy_above_hull_meV_per_atom": 56, "magnetic_order": "none"}, "notes_on_the_results": {"notes": ["Those differ slightly, which adds to the error of any difference between the runs, and can by itself fail a check.", "The layer's bands touch or nearly do, so in this method any gap is under 0.05 eV.", "The shortest contact between the crystal's layers is Ba–Sr, which may be partly a chemical bond, unlike those in the van der Waals crystals of our tests."]}, "run_times": {"this_property": ["r²SCAN+rVV10 single point, 3 runs (4 atoms, 1,352 k-points): 49 to 62 s each on 4 vCPUs (AMD EPYC), summing to 2.7 min.", "r²SCAN+rVV10 single point (4 atoms, 1,352 k-points): 22 s on 16 vCPUs (AMD EPYC).", "r²SCAN+rVV10 single point, 4 runs (4 atoms, 169 k-points, cell with vacuum): from 23 s to 3.3 min (spin-polarised) on 4 vCPUs (AMD EPYC), summing to 6.6 min.", "r²SCAN+rVV10 relaxation in a fixed cell, 4 runs (4 atoms, 169 k-points, cell with vacuum): from 48 s to 56 s (both of those: 4 steps) on 4 vCPUs (AMD EPYC), summing to 3.5 min.", "r²SCAN+rVV10 single point with band energies (4 atoms, 169 k-points, bands at 113 k-points, cell with vacuum): 19 s on 16 vCPUs (AMD EPYC).", "Together these used 62 vCPU-minutes."]}}